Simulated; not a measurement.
{"formula": "Ga2TiO5", "space_group": "Cmcm", "property": "effective masses", "method": {"name": "r²SCAN without spin–orbit coupling or phonons, as the bare bands' conductivity masses, averaged over each edge's carriers at 300 K", "program": "The DFT code and BoltzTraP2 26.3.1", "known_error": "In our tests against HSE06 with spin–orbit coupling, r²SCAN's mean masses were 8% off for the electrons of 12 semiconductors and 13% off for the holes of nine, which were mostly too light."}, "notes": ["A carrier's mass is the harmonic mean over directions.", "The distance to the next band is the least at one k-point, among the states within 0.1 eV of the edge.", "Coordinates of k are in the reciprocal axes of the conventional cell.", "The remaining notes are on the crystal's structure and ground state.", "In a wide-gap oxide of Ti, V, Nb, Ta, Mo or W, the gap in r²SCAN is typically 0 to 15% below the measured edge of absorption, by our tests."], "structure": {"cell": {"a": 3.618, "b": 9.808, "c": 9.999}, "sites": [["Ga", "8f", 0, 0.1375, 0.0577], ["Ti", "4c", 0, 0.8217, 0.25], ["O", "4c", 0, 0.2507, 0.25], ["O", "8f", 0, 0.0459, 0.6186], ["O", "8f", 0, 0.3076, 0.5751]], "relaxed_in": "r²SCAN", "starting_structure": "a calculated one from the Materials Project"}, "values": {"electron_mass_mₑ": 1.7, "electron_masses_by_direction_mₑ": {"along c": 1.1, "along b": 2.1, "along a": 2.4}, "electron_density_of_states_mass_mₑ": 1.7, "effective_density_of_conduction_states_at_300_K_per_cm3": 5.6e+19, "conduction_bottom_at": "Γ", "distance_to_the_next_conduction_band_eV": 0.22, "hole_mass_mₑ": 1.5, "hole_masses_by_direction_mₑ": {"along c": 1.1, "along a": 1.3, "along b": 3.2}, "hole_density_of_states_mass_mₑ": 4.0, "effective_density_of_valence_states_at_300_K_per_cm3": 2e+20, "valence_top_at": "near k = (0.44, 0.68, 0)", "distance_to_the_next_valence_band_eV": 0.07}, "ground_state": {"method": "r²SCAN", "program": "dft", "energy_above_hull_meV_per_atom": 43, "magnetic_order": "none"}, "run_times": {"this_property": ["r²SCAN single point with band energies, 5 runs (16 atoms, 80 k-points): from 4 s (bands at 68 k-points) to 14 s (bands at 320 k-points) on 16 vCPUs (AMD EPYC), summing to 47 s.", "r²SCAN single point with band energies (16 atoms, 80 k-points, bands at 1 k-point): 8 s on 4 vCPUs (Intel Xeon).", "BoltzTraP2, band interpolation and Boltzmann transport (16 atoms, 9 bands, 575 irreducible k-points): 7 s on 4 vCPUs (AMD EPYC).", "Together these used 14 vCPU-minutes."]}}